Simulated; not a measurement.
{"formula": "Ca3Fe2O5Cl2", "space_group": "I4/mmm", "property": "quasiparticle band gap", "method": {"name": "G₀W₀ from r²SCAN, without phonons or spin–orbit coupling, but for the values that name the coupling", "program": "VASP 6.6.1", "known_error": "In our tests on 16 magnetic insulators of 3d metals, G₀W₀ from r²SCAN missed the measured gap, mostly an optical one, by 0.35 eV on average and by 1.1 at worst, and was usually too narrow."}, "notes": ["The d orbitals of Fe are filled as in the ground state, but neither r²SCAN nor G₀W₀ has a U.", "Whether the gap is direct is judged in the zone of the magnetic cell, which is twice as large as the crystal's primitive cell and folds its bands.", "Excitations within a partly filled d shell can absorb light far below this gap.", "VASP gives the quasiparticle levels, in the ground state's magnetic order, and our own scripts extrapolate them in k-points and basis and interpolate them between k-points.", "The remaining notes are on the crystal's structure and ground state.", "r²SCAN+U+rVV10 can choose the wrong magnetic order, or give one to a crystal that really has none."], "caution": "Some of these results are doubtful; see the notes after them.", "structure": {"cell": {"a": 3.859, "c": 22.872}, "sites": [["Ca", "2a", 0, 0, 0], ["Ca", "4e", 0, 0, 0.1554], ["Fe", "4e", 0, 0, 0.4179], ["O", "2b", 0, 0, 0.5], ["O", "8g", 0, 0.5, 0.0932], ["Cl", "4e", 0, 0, 0.2948]], "relaxed_in": "r²SCAN+U+rVV10 (U = 2.5 eV on Fe)", "starting_structure": "a calculated one from the Materials Project"}, "values": {"band_gap_eV": 2.63, "gap_type": "indirect, but nearly direct", "least_direct_gap_eV": 2.65, "numerical_error_eV": 0.17, "band_gap_with_spin_orbit_eV": 2.61, "band_gap_in_r²SCAN_eV": 1.72, "quasiparticle_weight_at_valence_top": 0.71, "quasiparticle_weight_at_conduction_bottom": 0.64}, "measured": ["Measured: band gap 2.08 eV (ellipsometry).", "Measured: optical gap 2.08 eV (from a direct-gap Tauc fit, at an unstated temperature, by optical absorption)."], "ground_state": {"method": "r²SCAN+U+rVV10", "program": "our DFT code", "energy_above_hull_meV_per_atom": 16, "band_gap_eV": 2.64, "magnetic_order": "antiferromagnetic"}, "notes_on_the_results": {"notes": ["Other k-points, in another valley or along a flat band, lie so near an edge in energy that whether the gap is direct is too close to tell.", "By their charge within the atoms' spheres, the states at the top are 46% Fe d and 40% O p, and those at the bottom 79% Fe d. In these runs r²SCAN's own gap is 1.72 eV. The electrons' permittivity ε∞, in the RPA on r²SCAN's orbitals, is 4.6 on the finest mesh. The quasiparticles' weights Z are 0.71 at the top and 0.64 at the bottom.", "Convergence: meshes of 8 and 15 k-points, with the screening and the empty bands cut off at 100 eV, put the two edge states 3.12 eV apart. Extrapolating the mesh changes that by −0.02 eV, and extrapolating the basis by −0.47 eV. These steps are numerical, and only their sum is G₀W₀'s gap. The basis's effect was found by G₀W₀ from r²SCAN+U on a coarse mesh, in the chemical cell with parallel spins, with cutoffs of up to 340 eV, and carried to these states by a fit on their orbitals. The gap's numerical error is about ±0.17 eV, mostly from the basis.", "With spin–orbit coupling and the spins along c, the gap is 2.61 eV. The shifts are those of like states in self-consistent r²SCAN+U, at the edges' k-points and others near them in energy. That run has a U of 4 eV, starts from the collinear filling of the d orbitals, and tries no other."]}, "run_times": {"this_property": ["Our DFT code, r²SCAN+U+rVV10 single point with band energies (24 atoms, 128 k-points, bands at 5 k-points, spin-polarised): 24 s on 16 vCPUs (AMD EPYC)."]}}